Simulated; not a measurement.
{"formula": "KNbBr6", "space_group": "F-43m", "property": "Bader charges", "method": {"name": "r²SCAN+rVV10, with Bader's analysis of the density", "program": "our DFT code", "known_error": "In our tests on over 100 crystals, our DFT code's and VASP's mean charges of an element differed by 0.01 e in the median, and by about 0.3 e at most, in perchlorates, where our DFT code's match a calculation with all the electrons."}, "notes": ["A Bader charge is not an oxidation state: in a salt it's usually smaller, and in an alloy it also counts how the atoms share the space.", "Our own script averages the atoms' charges, and gives any maximum of the density on a bond between two like atoms of a non-metal or metalloid to those atoms.", "The remaining notes are on the crystal's structure and ground state.", "The gap of a halide in r²SCAN+rVV10 is typically 25 to 35% too narrow, by our tests."], "caution": "The crystal's structure or ground state is in some doubt; see the notes after the results.", "values": {"mean_charges_e": {"K": 0.89, "Nb": 2.19, "Br": -0.51}, "mean_basin_volumes_Å3": {"K": 23.3, "Nb": 12.0, "Br": 37.3}}, "structure": {"cell": {"a": 10.338}, "sites": [["K", "4a", 0, 0, 0], ["Nb", "4c", 0.25, 0.25, 0.25], ["Br", "24g", 0.0058, 0.25, 0.25]], "relaxed_in": "r²SCAN+rVV10", "starting_structure": "a calculated one, made by putting other elements into a structure from the Materials Project or the Crystallography Open Database and relaxing it with the learned potential PET-OMat"}, "ground_state": {"method": "r²SCAN+rVV10", "program": "our DFT code", "energy_above_hull_meV_per_atom": 28, "magnetic_order": "none"}, "notes_on_the_results": {"notes": ["The basins leave out 6% of the cell, where the density is under 0.001 electrons per bohr³.", "The remaining notes are on the crystal's structure and ground state.", "The crystal's relaxation began in space group R3m with 8 atoms in the primitive cell, and ended within 0.03 Å of the higher symmetry of space group F-43m.", "The crystal lies 28 meV per atom above another structure of this formula, one built by analogy with a form of TlNbBr₆, in space group C2/c."]}, "run_times": {"this_property": ["Our DFT code, r²SCAN+rVV10 single point with Bader charges (8 atoms, 5×5×5 k-mesh): 28 s on 4 vCPUs (Intel Xeon)."]}}